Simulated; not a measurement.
{"formula": "Rb2HgSe2", "space_group": "Ibam", "property": "effective masses", "method": {"name": "r²SCAN+rVV10 without spin–orbit coupling or phonons, as the bare bands' conductivity masses, averaged over each edge's carriers at 300 K", "program": "The DFT code and BoltzTraP2 26.3.1", "known_error": "In our tests against HSE06 with spin–orbit coupling, r²SCAN's mean masses were 8% off for the electrons of 12 semiconductors and 13% off for the holes of nine, which were mostly too light."}, "notes": ["A carrier's mass is the harmonic mean over directions.", "The distance to the next band is the least at one k-point, among the states within 0.1 eV of the edge.", "Spin–orbit coupling on its heavy atoms can change the masses markedly.", "The remaining notes are on the crystal's structure and ground state.", "The gap in r²SCAN+rVV10 is typically 20 to 30% too narrow, by our tests."], "values": {"electron_mass_mₑ": 0.29, "electron_masses_by_direction_mₑ": {"along c": 0.25, "along a": 0.3, "along b": 0.32}, "electron_density_of_states_mass_mₑ": 0.28, "effective_density_of_conduction_states_at_300_K_per_cm3": 3.7e+18, "conduction_bottom_at": "Γ", "distance_to_the_next_conduction_band_eV": 0.83, "hole_mass_mₑ": 2.3, "hole_masses_by_direction_mₑ": {"along a": 1.8, "along b": 2.6, "along c": 2.8}, "hole_density_of_states_mass_mₑ": 3.5, "effective_density_of_valence_states_at_300_K_per_cm3": 1.7e+20, "valence_top_at": "Γ", "distance_to_the_next_valence_band_eV": 0.0}, "structure": {"cell": {"a": 7.201, "b": 13.849, "c": 6.979}, "sites": [["Rb", "8j", 0.1776, 0.3569, 0], ["Hg", "4a", 0, 0, 0.25], ["Se", "8j", 0.1995, 0.1083, 0]], "relaxed_in": "r²SCAN+rVV10", "starting_structure": "a calculated one from the Alexandria database"}, "ground_state": {"method": "r²SCAN+rVV10", "program": "dft", "energy_above_hull_meV_per_atom": 8, "magnetic_order": "none"}, "notes_on_the_results": {"notes": ["Two bands meet at the valence top, to within 5 meV.", "The remaining notes are on the crystal's structure and ground state.", "The crystal lies 8 meV per atom above another structure of this formula, one built by analogy with a form of Cs₂HgSe₂, in space group Pbam."]}, "run_times": {"this_property": ["r²SCAN+rVV10 single point with band energies (10 atoms, 32 k-points, bands at 32 k-points): 20 s on 4 vCPUs (Intel Xeon).", "r²SCAN+rVV10 single point with band energies, 5 runs (10 atoms, 32 k-points): from 8 s (bands at 68 k-points) to 35 s (bands at 320 k-points) on 16 vCPUs (Intel Xeon), summing to 94 s.", "BoltzTraP2, band interpolation and Boltzmann transport (10 atoms, 5 bands, 399 irreducible k-points): 16 s on 4 vCPUs (AMD EPYC).", "Together these used 27 vCPU-minutes."]}}